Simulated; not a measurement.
{"formula": "Y6PdAl2", "space_group": "P4_2/mnm", "property": "optical response and colour of a metal", "method": {"name": "r²SCAN", "program": "dft", "known_error": "In our tests on 21 metals, its reflectance near 633 nm missed the measured one by 4 percentage points in the median, but by 19 to 28 in copper, TiN and AuAl₂, and in an earlier test by 38 in VN."}, "notes": ["The spectrum is that of independent particles, without local fields or spin–orbit coupling. The free electrons' damping isn't calculated, but taken as 0.1 eV. The transitions between bands are smeared by 0.1 eV, and their lifetimes, which would smooth peaks and dips, are left out.", "A reflectance is a flat surface's at normal incidence, and the colour is that of its mirror reflection in daylight. They and ε are means over polarisations. The film is free-standing and has that mean ε, and the sunlight is AM1.5G. The sphere is far smaller than the wavelength, and a value for a range is a mean over photon energy.", "The lowest plasmon is taken as the first energy at which ε₁ rises through zero with an ε₂ under 2, or under 5 if that zero is sharp. The strongest peak of energy loss can lie far higher. Over 8 eV ε₁ often grazes zero, so the plasmon can be many eV wide, and another zero could have counted. Its energy hasn't been tested against measurement."], "structure": {"cell": {"a": 9.796, "c": 4.991}, "sites": [["Y", "4f", 0.3822, 0.3822, 0], ["Y", "8i", 0.0282, 0.3042, 0], ["Pd", "2a", 0, 0, 0], ["Al", "4g", 0.2912, 0.7088, 0]], "relaxed_in": "r²SCAN", "starting_structure": "a calculated one from the Alexandria database"}, "values": {"unscreened_plasma_energy_of_free_electrons_eV": 1.94, "polarisation_of_plasmon_and_onset": "none, as they are those of the mean ε", "lowest_plasmon_eV": 12.25, "interband_onset_eV": null, "reflectance_percent": {"450 nm": 48, "550 nm": 54, "633 nm": 57, "650 nm": 57}, "permittivity_at_633_nm": {"ε1": -4.1, "ε2": 18}, "interband_ε2": {"0.5 eV": 76, "0.75 eV": 47, "1 eV": 37, "1.25 eV": 27, "1.5 eV": 23, "2 eV": 18, "3 eV": 8.6, "5 eV": 5.3}, "plasmonic_quality_−ε1/ε2_at_633_nm": 0.22, "colour_CIELAB": {"L*": 79, "a*": 0, "b*": 7, "C*": 7}, "sunlight_absorbed_by_an_opaque_piece_percent": 42, "daylight_through_a_10_nm_film_percent": 31, "width_of_hyperbolic_range_eV": 0.0, "absorption_of_a_small_sphere_in_water_um2_per_um3": {"400 to 700 nm": 23, "700 to 1350 nm": 5.8}, "mean_interband_ε2_from_800_to_2500_nm": 39}, "ground_state": {"method": "r²SCAN", "program": "dft", "energy_above_hull_meV_per_atom": 71, "magnetic_order": "none"}, "notes_on_the_results": {"notes": ["The mean ε₁ first rises through zero at 0.13 eV, but with an ε₂ of 261 that is too damped to count as a plasmon. The lowest zero that is sharp, or has little loss, is the plasmon at 12.25 eV.", "The mean ε₂ of the transitions between bands is already over 1 at 0.3 eV, the lowest energy that is looked at, so no onset is given. A clear window, in which it stays under 1 just above the plasmon, is looked for only where the plasmon lies under 5 eV.", "The absorption of a small sphere of it in water has no strong, clear peak between 0.5 and 5 eV, but rises to 92 μm² per μm³ by 5 eV. The sphere's plasmon needs ε₁ near −3.5 and a small ε₂.", "From 1.09 eV to 1.59 eV, ε₁ is negative for one polarisation and positive for another, and that is the widest of several such stretches. But to count as hyperbolic it has to be larger in size than ε₂ in both, and no such range is 0.05 eV wide. Within that stretch it comes nearest at 1.40 eV, where ε is −7.1 + 23i across c and 3.4 + 24i along c."]}, "run_times": {"this_property": ["r²SCAN single point with independent-particle optics (18 atoms, 160 k-points, 80-point k-mesh for the optics, 293 bands, k·p interpolation between the k-points): 2.7 min on 4 vCPUs (AMD EPYC)."]}}